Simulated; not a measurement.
{"formula": "Mg3Pd2Ga4", "space_group": "C2/m", "property": "plasma frequency and Fermi velocity", "method": {"name": "r²SCAN", "program": "The DFT code and BoltzTraP2 26.3.1", "known_error": "In our tests on 28 metals, its plasma frequencies missed the measured ones by 13% in the median and were mostly too high, most of all in the magnets Fe and FeSn, at 1.7 and 2.6 times the measured."}, "notes": ["BoltzTraP2 interpolated the bands from 5626 irreducible k-points. The sums over the Fermi surface are at 300 K, without spin–orbit coupling. The plasma frequency is Drude's, unscreened. All electrons are taken to have one mean free path λ, which isn't calculated. Correlations that make electrons heavier are left out."], "structure": {"cell": {"a": 9.697, "b": 4.374, "c": 7.492, "beta": 106.89}, "sites": [["Mg", "2a", 0, 0, 0], ["Mg", "4i", 0.4572, 0, 0.6779], ["Pd", "4i", 0.2486, 0, 0.267], ["Ga", "4i", 0.1426, 0, 0.561], ["Ga", "4i", 0.3096, 0, 0.944]], "relaxed_in": "r²SCAN", "starting_structure": "a calculated one from the Alexandria database"}, "values": {"plasma_frequency_eV": 6.05, "rms_fermi_velocity_1e5_m_per_s": 9.91, "resistivity_times_mean_free_path_1e-16_ohm_m2": 14.0, "lowest_plasma_frequency_eV": 5.34, "highest_plasma_frequency_eV": 6.47, "resistivity_times_mean_free_path_along_best_axis_1e-16_ohm_m2": 12.2, "resistivity_times_mean_free_path_along_worst_axis_1e-16_ohm_m2": 17.4}, "ground_state": {"method": "r²SCAN", "program": "dft", "energy_above_hull_meV_per_atom": 26, "magnetic_order": "none"}, "notes_on_the_results": {"notes": ["The plasma frequency is 6.47 eV along b, 6.28 along c and 5.34 normal to the bc plane, with a root mean square of 6.05. On their own k-mesh, these sums have 0.24 states per eV and atom at the Fermi level.", "The resistivity times λ is 12.2 × 10⁻¹⁶ Ω m² along b, 13.4 at 4° from c and 17.4 at 4° from the normal to the bc plane, with a harmonic mean of 14.0.", "The remaining notes are on the crystal's structure and ground state.", "The crystal's relaxation began in space group P-1 with 9 atoms in the primitive cell, and ended within 0.03 Å of the higher symmetry of space group C2/m.", "Another structure of this formula, one from Alexandria in space group C2/m too but with its atoms arranged differently, lies 17 meV per atom below the crystal."]}, "run_times": {"this_property": ["r²SCAN single point with band energies, 9 runs (9 atoms, 336 k-points): from 15 s (bands at 271 k-points) to 31 s (bands at 1,964 k-points) on 16 vCPUs (AMD EPYC), summing to 3.2 min.", "BoltzTraP2, band interpolation and Boltzmann transport, 3 runs (9 atoms, 5 bands): from 10 s (271 irreducible k-points) to 21 s (1,964 irreducible k-points) on 4 vCPUs (AMD EPYC), summing to 42 s.", "BoltzTraP2, band interpolation and Boltzmann transport (9 atoms, 5 bands, 5,626 irreducible k-points): 68 s on 32 vCPUs (AMD EPYC).", "Together these used 91 vCPU-minutes."]}}